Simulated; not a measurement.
{"formula": "Ba3Au4In4", "space_group": "I-43m", "property": "electric field gradients and quadrupole couplings", "method": {"name": "r²SCAN", "program": "dft", "known_error": "These runs use's own PAW data, which differ from the ground state's."}, "notes": ["The gradients are for atoms at rest. Vzz is the tensor's principal value of largest size. A coupling is the size of eQVzz/h, for the isotope's tabulated quadrupole moment Q (Stone, IAEA, INDC(NDS)-0833, 2021).", "Spin–orbit coupling is left out, which can move the gradients at and beside Au and In. In our tests it moved some heavy elements' by next to nothing, and Bi's in Bi₂Se₃ by over half."], "caution": "Some of these results are doubtful; see the notes after them.", "values": {"sites": {"Ba": {"Vzz_1e21_V_per_m2": -12.4, "asymmetry": 0.0, "isotope": "137Ba", "quadrupole_coupling_size_MHz": 70.8, "highest_NQR_line_MHz": 35.4}, "Au": {"Vzz_1e21_V_per_m2": -8.98, "asymmetry": 0.0, "Vzz_axis": "along ⟨111⟩ (towards a neighbouring In)", "isotope": "197Au", "quadrupole_coupling_size_MHz": 119, "highest_NQR_line_MHz": 59.4}, "In": {"Vzz_1e21_V_per_m2": -0.1, "asymmetry": 0.0, "isotope": "115In", "quadrupole_coupling_size_MHz": 1.86, "highest_NQR_line_MHz": 0.311}}}, "structure": {"cell": {"a": 8.666}, "sites": [["Ba", "6b", 0, 0.5, 0.5], ["Au", "8c", 0.1787, 0.1787, 0.1787], ["In", "8c", 0.3573, 0.3573, 0.3573]], "relaxed_in": "r²SCAN", "starting_structure": "a calculated one from the Alexandria database"}, "ground_state": {"method": "r²SCAN", "program": "dft", "energy_above_hull_meV_per_atom": 82, "magnetic_order": "none"}, "notes_on_the_results": {"notes": ["Among the atoms of Au, Vzz lies along 4 different directions.", "By Löwdin's projections in the DFT code, Au's d orbitals hold 9.65 electrons, and dxy + dx²−y² − (dxz + dyz)/2 − dz² is +0.05, with z along the axis of Vzz. These counts move charge from anions to cations, so they compare only between sites with like neighbours, and to about 0.03 electron. A positive imbalance makes Vzz more positive, but uneven p orbitals, which aren't counted, often outweigh it.", "The gradient at Au is less sure than the known error says. Those of linear gold(I) were 11 to 38% too small, and those of square-planar gold(III) up to 1.9 mm/s off, most of all where the measured one is near zero.", "At Ba and In, a coarser mesh of k-points may change the gradient by up to a quarter, or by 0.04 × 10²¹ V/m² where it is small.", "The remaining notes are on the crystal's structure and ground state.", "Another structure of this formula, one from Alexandria in space group Immm, lies 68 meV per atom below the crystal."]}, "run_times": {"this_property": ["r²SCAN single point with electric field gradients (11 atoms, 9×9×9 k-mesh): 63 s on 4 vCPUs (Intel Xeon).", "r²SCAN single point with electric field gradients on a coarser k-mesh as a check (11 atoms, 7×7×7 k-mesh): 16 s on 4 vCPUs (Intel Xeon).", "r²SCAN single point (11 atoms, 7×7×7 k-mesh): 61 s on 4 vCPUs (Intel Xeon).", "Together these used 9.3 vCPU-minutes."]}}